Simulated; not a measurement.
{"formula": "Nb3Ir5", "space_group": "Cmmm", "property": "relaxed structure and formation energy", "method": {"name": "r²SCAN", "program": "dft", "known_error": "On alloys and other crystals with few anions or none in our tests, it missed measured formation enthalpies by 0.05 eV per atom and volumes by 1.5% on average. Its competing phases and elements may have used any of our builds. Put on one zero, their energies agreed within 0.13 meV per atom in nine of ten, but about one magnetic run in fifty ended in another state."}, "notes": ["A learned potential took the relaxation's first steps, and DFT finished it. No distortion of lower symmetry was looked for, except any that an order of spins or orbitals brings, so the crystal may be unstable against one.", "The values with spin–orbit coupling rest on a further run, with no atom moved and the spins started along c. All the others leave it out.", "The hull is built from a list of measured and predicted phases of these elements, in the same method. Most of those were relaxed by a learned potential and then loosely by DFT, which in a few left the potential's cell as it was.", "In our tests the cohesive energies of 22 transition metals missed by 0.4 eV per atom on average, and a compound carries its elements' errors in proportion.", "The states at the Fermi level are averaged over about 0.1 eV.", "A label such as Nb1 counts that element's sites, in the structure's order.", "The formation energy is relative to bcc Nb and fcc Ir.", "Our list of phases has no other structure of this formula, so none was compared."], "caution": "Some of these results are doubtful; see the notes after them.", "values": {"formation_energy_eV_per_atom": -0.58, "energy_above_hull_meV_per_atom": 58, "cohesive_energy_eV_per_atom": 7.44, "band_gap_eV": 0.0, "states_at_fermi_level_per_eV_per_atom": 0.62, "unenhanced_sommerfeld_coefficient_mJ_per_K2_per_mol_of_atoms": 1.46, "density_g_per_cm3": 16.68, "volume_Å3_per_atom": 15.43, "magnetic_order": "antiferromagnetic", "kind_of_order_is_decided_in_this_method": false, "net_moment_μB_per_formula_unit": 0.0, "formation_energy_with_spin_orbit_eV_per_atom": -0.576, "band_gap_with_spin_orbit_eV": 0.0, "states_at_fermi_level_with_spin_orbit_per_eV_per_atom": 0.63, "dimensions_of_bonding": 3, "is_polar": false, "nearest_neighbours_Å": {"Nb–Ir": 2.71}, "neighbours": {"Nb1": "8 Ir (4 at 2.76 and 4 at 2.79 Å) and 4 Nb at 2.92 Å [cuboctahedron]", "Nb2": "10 Ir at 2.71 to 2.88 Å and 2 Nb at 2.92 Å [cuboctahedron]", "Ir1": "4 Nb at 2.72 Å and 8 Ir (4 at 2.79 and 4 at 2.80 Å) [cuboctahedron]", "Ir2": "6 Nb (4 at 2.78 and 2 at 2.79 Å) and 6 Ir (2 at 2.79 and 4 at 2.82 Å) [cuboctahedron]", "Ir3": "6 Nb (2 at 2.71, 2 at 2.76 and 2 at 2.88 Å) and 6 Ir (2 at 2.80 and 4 at 2.82 Å) [cuboctahedron]"}, "lowest_mixture_of_other_formulas": [{"formula": "NbIr3", "space_group": "P6_3/mmc", "share_of_atoms": 0.5, "formation_energy_eV_per_atom": -0.687, "structure_is_by_analogy": true}, {"formula": "NbIr", "space_group": "Cmcm", "share_of_atoms": 0.5, "formation_energy_eV_per_atom": -0.59}], "energy_above_that_mixture_meV_per_atom": 58}, "structure": {"cell": {"a": 7.781, "b": 8.01, "c": 3.961}, "sites": [["Nb", "2a", 0, 0, 0], ["Nb", "4j", 0, 0.2676, 0.5], ["Ir", "2b", 0.5, 0, 0], ["Ir", "4e", 0.25, 0.25, 0], ["Ir", "4h", 0.2463, 0, 0.5]], "relaxed_in": "r²SCAN", "before_relaxation": {"source": "a calculated one from the Alexandria database", "space_group": "Cmmm", "cell": {"a": 7.856, "b": 8.035, "c": 3.983}, "sites": [["Nb", "2a", 0, 0, 0], ["Nb", "4j", 0, 0.2644, 0.5], ["Ir", "2b", 0.5, 0, 0], ["Ir", "4e", 0.25, 0.25, 0], ["Ir", "4h", 0.2478, 0, 0.5]]}}, "notes_on_the_results": {"notes": ["The NbIr₃ in the mixture lies 9 meV per atom below a measured form, which is in space group Pm-3m (COD 1538111).", "The magnetic order is undecided, since the lowest states are too close to rank with confidence. DFT often gives a metal weak moments that the real one lacks, so this one's may not be real."]}, "run_times": {"relaxation_and_ground_state": ["The learned potential PET-MAD, first guess at the structure, which DFT may not use (8 atoms): 11 s on 4 vCPUs (AMD EPYC).", "r²SCAN single point, 6 runs (8 atoms): from 7 s (250 k-points, light settings) to 23 s (384 k-points, spin-polarised, light settings) on 4 vCPUs (AMD EPYC), summing to 87 s.", "r²SCAN single point, 8 runs (spin-polarised): from 12 s (16 atoms, 5×5×5 k-mesh, light settings) to 45 s (16 atoms, 420 k-points) on 16 vCPUs (AMD EPYC), summing to 2.5 min.", "r²SCAN relaxation, 3 runs (spin-polarised): from 21 s (8 atoms, 300 k-points, 6 steps) to 84 s (16 atoms, 420 k-points, 5 steps) on 16 vCPUs (AMD EPYC), summing to 2.1 min.", "r²SCAN single point with band energies (16 atoms, 420 k-points, bands at 257 k-points, spin-polarised): 2.0 min on 16 vCPUs (AMD EPYC).", "r²SCAN single point with density of states (16 atoms, 96 k-points, 768-point k-mesh for the density of states, spin-polarised): 47 s on 16 vCPUs (AMD EPYC).", "r²SCAN+SOC single point with density of states (16 atoms, 96 k-points, 768-point k-mesh for the density of states): 2.9 min on 16 vCPUs (AMD EPYC).", "Together these used 2.9 vCPU-hours."]}}